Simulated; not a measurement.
{"formula": "Y3IrAu2", "space_group": "P4/mmm", "property": "orbital make-up of the electronic states", "method": {"name": "r²SCAN, with Löwdin's projections of the states", "program": "our DFT code", "known_error": "In our tests on 61 crystals, our DFT code and VASP agreed within 0.05 eV on a centre and 1 point on a share nine times in ten, but another choice of orbitals often changes a share by 10 to 60% of itself, and typically moves a centre by 0.1 eV, or by 0.3 for an early metal's d and 0.7 for a metal's p."}, "notes": ["Our DFT code projects the states on free atoms' orbitals, made orthogonal by Löwdin's method, and our own script averages over energy, so counts and shares are approximate.", "A shell's centre is the mean energy of the middle 80% of its filled states, over all its element's atoms, and its marks are the means around their 10% and 90% points. Its count includes its share of the bonds, so a formally empty shell has one too.", "Energies are from the Fermi level, and states are counted down to −12 eV, or −17 for Y 4d. A shell may have gaps between its marks, so its centre is a mean and needn't be a level. Weight in a distant band can pull a mark far out, and the centre too.", "Densities of states are of both spins, and are converged to about 5%, except beside narrow peaks and in dips. Those at the Fermi level are averaged over about 0.1 eV, so beside a steep edge they take in its tail.", "The rest of the states lies in shells that aren't named, such as most elements' outer s, or in no orbital, as between the atoms. Most metals' empty p shells aren't projected on, so their neighbours' counts and shares take in part of that weight.", "The d shell of Y is wide enough to take in part of the neighbours' states, so its weight in the filled states and at the Fermi level can be too high.", "These states are calculated without spin–orbit coupling, which would split Au 5d and Ir 5d."], "values": {"filled_shells": {"Y 4d": {"electrons_per_atom": 2.1, "centre_eV": -2.71, "lower_mark_eV": -5.6, "upper_mark_eV": -0.4}, "Ir 5d": {"electrons_per_atom": 8.1, "centre_eV": -2.47, "lower_mark_eV": -3.5, "upper_mark_eV": -1.4}, "Au 5d": {"electrons_per_atom": 9.6, "centre_eV": -5.15, "lower_mark_eV": -5.7, "upper_mark_eV": -4.2}}, "states_at_the_fermi_level_per_eV_per_atom": 0.58, "mean_states_per_eV_per_atom_in_ranges_from_the_fermi_level": {"−1.5 to 0 eV": 0.46, "−0.3 to 0 eV": 0.59, "0 to 0.3 eV": 0.61, "0 to 1.5 eV": 0.71}, "shares_at_the_fermi_level_percent": {"Y 4d": 48, "Ir 5d": 19, "Au 5d": 5, "the rest": 29}, "states_at_the_fermi_level_per_eV_per_atom_of_its_element": {"Y 4d": 0.55, "Ir 5d": 0.65, "Au 5d": 0.082}}, "structure": {"cell": {"a": 3.508, "c": 10.719}, "sites": [["Y", "1a", 0, 0, 0], ["Y", "2g", 0, 0, 0.3454], ["Ir", "1d", 0.5, 0.5, 0.5], ["Au", "2h", 0.5, 0.5, 0.1707]], "relaxed_in": "r²SCAN", "starting_structure": "a calculated one from the Alexandria database"}, "ground_state": {"method": "r²SCAN", "program": "our DFT code", "energy_above_hull_meV_per_atom": 27, "magnetic_order": "none"}, "notes_on_the_results": {"notes": ["Within 1.5 eV of the Fermi level the density of states, per eV and atom and averaged over about 0.1 eV, is highest (0.88) at +0.85 eV. Within 1.5 eV of the Fermi level it is lowest (0.28) at −1.25 eV."]}, "run_times": {"this_property": ["Our DFT code, r²SCAN single point with density of states (6 atoms, 400 k-points, 2,166-point k-mesh for the density of states): 37 s on 4 vCPUs (AMD EPYC)."]}}